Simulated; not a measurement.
{"formula": "Nb4GaGeC2", "space_group": "P-6m2", "property": "relaxed structure and formation energy", "method": {"name": "r²SCAN", "program": "dft", "known_error": "On alloys and other crystals with few anions or none in our tests, it missed measured formation enthalpies by 0.05 eV per atom and volumes by 1.5% on average. Its competing phases and elements may have used any of our builds. Put on one zero, their energies agreed within 0.13 meV per atom in nine of ten, but about one magnetic run in fifty ended in another state."}, "notes": ["A learned potential took the relaxation's first steps, and DFT finished it. No distortion of lower symmetry was looked for, except any that an order of spins or orbitals brings, so the crystal may be unstable against one.", "The hull is built from a list of measured and predicted phases of these elements, in the same method. Most of those were relaxed by a learned potential and then loosely by DFT, which in a few left the potential's cell as it was.", "In our tests the cohesive energies of 22 transition metals missed by 0.4 eV per atom on average, and a compound carries its elements' errors in proportion.", "The states at the Fermi level are averaged over about 0.1 eV.", "A label such as Nb1 counts that element's sites, in the structure's order.", "Our list of phases has no other structure of this formula, so none was compared."], "values": {"formation_energy_eV_per_atom": -0.594, "energy_above_hull_meV_per_atom": 16, "cohesive_energy_eV_per_atom": 6.55, "band_gap_eV": 0.0, "states_at_fermi_level_per_eV_per_atom": 0.34, "unenhanced_sommerfeld_coefficient_mJ_per_K2_per_mol_of_atoms": 0.81, "density_g_per_cm3": 7.75, "volume_Å3_per_atom": 14.41, "magnetic_order": "none", "dimensions_of_bonding": 3, "is_polar": false, "nearest_neighbours_Å": {"Nb–C": 2.19, "Nb–Ge": 2.72, "Nb–Ga": 2.81}, "neighbours": {"Nb1": "3 C at 2.20 Å, 3 Ge at 2.72 Å and 9 Nb (3 at 3.01 and 6 at 3.20 Å)", "Nb2": "3 C at 2.19 Å, 3 Ga at 2.81 Å and 9 Nb (3 at 3.01 and 6 at 3.20 Å)", "Ga": "6 Nb at 2.81 Å and 6 Ga at 3.20 Å [anticuboctahedron]", "Ge": "6 Nb at 2.72 Å [distorted trigonal prism]", "C": "6 Nb (3 at 2.19 and 3 at 2.20 Å) [CNb₆ octahedron, angles 87 to 94°]"}, "shortest_distances_of_other_pairs_Å": {"Ge–Ge": 3.2}, "lowest_mixture_of_other_formulas": [{"formula": "Nb3GaC2", "space_group": "P6_3/mmc", "share_of_atoms": 0.525, "formation_energy_eV_per_atom": -0.642, "structure_is_by_analogy": true}, {"formula": "Nb5Ge3C", "space_group": "P6_3/mcm", "share_of_atoms": 0.225, "formation_energy_eV_per_atom": -0.606, "structure_is_from": "OQMD"}, {"formula": "Nb2GeC", "space_group": "P6_3/mmc", "share_of_atoms": 0.2, "formation_energy_eV_per_atom": -0.597, "structure_is_from": "the Materials Project"}, {"formula": "NbGa3", "space_group": "I4/mmm", "share_of_atoms": 0.05, "formation_energy_eV_per_atom": -0.348, "structure_is_from": "the Materials Project"}], "energy_above_that_mixture_meV_per_atom": 16}, "structure": {"cell": {"a": 3.202, "c": 12.979}, "sites": [["Nb", "2g", 0, 0, 0.3468], ["Nb", "2h", "1/3", "2/3", 0.1635], ["Ga", "1a", 0, 0, 0], ["Ge", "1d", "1/3", "2/3", 0.5], ["C", "2i", "2/3", "1/3", 0.2542]], "relaxed_in": "r²SCAN", "before_relaxation": {"source": "a calculated one, made by putting other elements into a structure from the Materials Project or the Crystallography Open Database and relaxing it with the learned potential PET-OMat", "space_group": "P-6m2", "cell": {"a": 3.21, "c": 13.15}, "sites": [["Nb", "2g", 0, 0, 0.3458], ["Nb", "2h", "1/3", "2/3", 0.1634], ["Ga", "1a", 0, 0, 0], ["Ge", "1d", "1/3", "2/3", 0.5], ["C", "2i", "2/3", "1/3", 0.2531]]}}, "notes_on_the_results": {"notes": ["Through its 3 C, each Nb shares edges with 3 Nb, and corners with 9 Nb (Nb–C–Nb 93 to 179°). That count leaves out Ga and Ge.", "The formation energy is relative to bcc Nb, α-Ga, diamond Ge and graphite.", "No lower state came from starting with parallel spins."]}, "run_times": {"relaxation_and_ground_state": ["The learned potential PET-MAD, first guess at the structure, which DFT may not use (8 atoms): 10 s on 4 vCPUs (Intel Xeon).", "r²SCAN single point, 5 runs (8 atoms): from 5 s (98 k-points, spin-polarised) to 12 s (900 k-points) on 4 vCPUs, summing to 43 s.", "r²SCAN relaxation (8 atoms, 432 k-points, 5 steps): 27 s on 4 vCPUs (Intel Xeon Platinum 8375C).", "r²SCAN single point with band energies (8 atoms, 432 k-points, bands at 150 k-points): 30 s on 4 vCPUs (Intel Xeon Platinum 8488C).", "Together these used 7.3 vCPU-minutes."]}}